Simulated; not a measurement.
{"material": "amorphous SiO₂/largely crystalline HfO₂ with an oxide layer of 50% Sr and 50% Zr", "family": "dipole layers between amorphous silica and largely crystalline hafnia", "design": {"dopant": "Zr", "codopant": "Sr", "share": 50}, "added_cations_1e14_per_cm2": {"Sr": 3.63, "Zr": 3.63}, "method": "Learned potentials made this structure. NEP89 quenched the two films, and PET-MAD relaxed them, and then, with every mass set to 25 u, melted the middle of the stack at 5000 K, held it at 3200 K for 4.5 ps, cooled it to 1400 K in 9 ps and then to 100 K, and relaxed it. r²SCAN at 500 eV (PAW, Γ point, dipole correction) then relaxed it for up to 12 steps, towards 0.12 eV/Å. Atoms tagged 0 stayed where the potentials put them, and those tagged 2 moved as one body. The undoped stacks' and crystalline oxides' values were calculated beforehand in the DFT code, with the same PAW files. A threshold shift is the vacuum step of a blank, which is the same stack with a layer of HfO₂, less this stack's.", "check_against_measurements": "This method missed its check: for six elements, differences between mean shifts were 0.32 V off, where 0.25 was allowed and predicting no change gives 0.44. That supports a large change's direction, and not its size. The other quantities are unchecked. Measured with Sr alone, in other stacks: the most negative of five caps of unknown dose (Kirsch et al., Applied Physics Letters, 2008), whose shifts were 0.25 to 0.6 V in size (Sivasubramani et al., VLSI Symposium 2007). No measured shift was compared for Zr.", "limits": "There is no silicon channel, gate metal or fixed charge, and the layer was put at the interface by hand. The potentials have no explicit long-range electrostatics. PET-MAD's energies favour large dipoles more than r²SCAN's do, so it probably exaggerates differences between layers. The slab's free faces can set its gap. The melt's height is fixed by an assumed volume for each oxide, which the added thickness mostly repeats.", "note": "This is one small glass. Its step scatters from glass to glass by 0.6 to 1.2 V, depending on the layer, so only the mean of many is a prediction. A state's shares are as the DFT code divides it among the atoms, and another division would give other shares.", "zero_of_the_shifts": "The blank only adds HfO₂ to HfO₂, which should shift nothing, yet its vacuum step lies 0.26 ± 0.05 V from that of the stack with no layer, for an unknown cause. So the zero of these shifts is unsure by about that much, and those from the blank were mostly more negative than the measured ones.", "threshold_shift_of_all_cells_V": {"mean": -0.602, "standard_error": 0.078, "cells": 128, "mean_from_the_stack_with_no_layer": -0.338}, "r2SCAN": {"vacuum_step_hafnia_less_silica_eV": -0.893, "slab_gap_eV": 3.954, "highest_filled_state_shares": {"O": 0.95, "Si": 0.0, "Hf": 0.05, "Zr": 0.01, "Sr": 0.0}, "lowest_empty_state_shares": {"O": 0.5, "Si": 0.02, "Hf": 0.03, "Zr": 0.36, "Sr": 0.09}, "threshold_shift_V": -0.767, "largest_force_left_eV_per_angstrom": 0.111, "dopants": {"Sr": {"effective_coordination_number": 5.19, "oxygen_bond_angstrom": 2.559, "share_of_its_oxygens_on_Si": 0.48, "share_of_its_oxygens_on_Hf": 0.57}, "Zr": {"effective_coordination_number": 4.92, "oxygen_bond_angstrom": 2.048, "share_of_its_oxygens_on_Si": 0.42, "share_of_its_oxygens_on_Hf": 0.53}}, "Si_O_Si_bridges": 42, "oxygens_on_one_Si": 13, "O_O_bonds": 0}, "structure_from_the_learned_potentials": {"cell_angstrom": [10.5, 10.5, 29.0], "elements": "O O O O O O Si O O O O Si O Si O O O O O O Si Si O O O Si O O Si Si O O Si O O O Si Si O O O Si O Si O Si O O O O O Si Si Si O O Si Si O Si O Si O Si O O O Si O O O Si O Hf Hf O O Hf O Hf Hf O O Hf O O Hf O O O O O Hf Hf Hf O O O O O O Hf O Hf O O O Hf O Hf O Hf Hf Hf O O Hf O O O O O O Hf O O O O O O O O Hf O O O Hf Hf O O Hf Hf O O O O Zr O Zr O Sr O O O Zr Sr O O O O Sr Zr Sr O", "tags": "01110010100100101010101110010100001011001011010001100111001001001101110112221122112222222111111122212222122211122111112121111222112112212122211111111111111111111111", "positions_angstrom": [[5.513, 0.102, 5.456], [9.569, 0.755, 9.735], [8.275, 8.835, 10.387], [6.437, 6.938, 10.021], [1.048, 9.253, 6.22], [4.401, 6.578, 8.345], [4.348, 3.277, 9.54], [0.268, 1.223, 5.415], [6.319, 4.939, 12.634], [9.171, 1.807, 7.402], [7.974, 6.078, 5.287], [5.246, 3.801, 12.205], [6.774, 4.021, 6.266], [9.333, 6.546, 8.029], [4.225, 0.542, 12.148], [2.059, 8.61, 8.534], [7.994, 6.745, 12.058], [5.366, 3.629, 8.347], [9.105, 6.452, 9.669], [2.837, 3.448, 8.907], [5.188, 7.625, 9.263], [8.251, 4.642, 6.066], [4.497, 4.288, 10.824], [0.578, 5.871, 12.943], [4.272, 3.384, 13.422], [6.03, 10.327, 8.471], [4.247, 4.987, 6.303], [6.431, 0.366, 9.944], [10.263, 1.562, 8.554], [2.483, 8.52, 10.091], [8.074, 7.434, 7.474], [4.642, 2.486, 6.048], [9.298, 1.867, 5.781], [9.106, 3.44, 5.344], [1.858, 0.436, 13.033], [2.879, 0.58, 5.956], [6.754, 6.416, 13.101], [1.717, 6.053, 11.856], [4.71, 0.629, 7.93], [7.489, 8.835, 5.36], [6.196, 2.56, 11.765], [4.408, 0.924, 6.34], [1.638, 7.354, 10.838], [2.682, 0.7, 11.637], [7.22, 0.104, 7.417], [3.996, 7.158, 13.592], [5.75, 8.758, 8.233], [9.016, 5.047, 7.455], [2.831, 7.26, 6.399], [1.996, 2.111, 11.133], [2.229, 10.006, 10.66], [1.318, 0.357, 6.336], [1.547, 7.996, 7.126], [1.676, 3.304, 10.039], [5.517, 7.49, 12.992], [1.471, 4.7, 10.866], [7.268, 7.373, 6.041], [4.265, 6.544, 6.723], [2.541, 3.589, 16.178], [5.257, 3.793, 6.734], [1.049, 0.831, 7.873], [9.187, 8.508, 19.219], [5.643, 7.14, 6.08], [7.098, 10.354, 5.805], [4.476, 1.799, 10.155], [4.092, 8.252, 10.275], [0.276, 7.023, 7.409], [5.569, 1.094, 11.288], [6.658, 0.226, 12.286], [0.277, 2.978, 9.282], [8.124, 0.929, 5.143], [7.942, 7.312, 10.506], [2.534, 2.131, 19.858], [0.483, 1.894, 23.426], [0.484, 7.148, 23.424], [5.736, 3.047, 23.848], [0.791, 2.655, 18.216], [9.532, 3.578, 18.299], [9.237, 8.298, 23.849], [9.234, 9.734, 22.32], [0.758, 1.131, 19.735], [5.944, 1.651, 15.522], [2.228, 8.296, 23.85], [7.483, 7.15, 23.429], [7.483, 0.644, 21.84], [3.982, 0.644, 21.838], [2.233, 4.483, 22.327], [5.734, 8.298, 23.857], [9.234, 5.856, 23.798], [9.339, 4.693, 20.105], [7.217, 6.381, 14.631], [5.625, 7.337, 19.213], [2.167, 9.882, 14.996], [2.104, 9.021, 18.416], [7.291, 1.423, 19.939], [0.169, 8.048, 18.653], [7.487, 3.37, 22.033], [3.983, 5.896, 21.842], [0.486, 5.887, 21.845], [4.044, 9.858, 18.274], [0.485, 3.361, 22.035], [3.983, 7.146, 23.429], [5.73, 0.606, 23.794], [2.232, 9.731, 22.319], [9.326, 1.865, 19.523], [0.483, 8.611, 22.026], [2.236, 5.854, 23.799], [5.735, 4.487, 22.323], [5.789, 8.287, 16.446], [4.163, 0.947, 19.691], [0.816, 0.024, 18.103], [5.733, 9.735, 22.325], [9.237, 4.485, 22.326], [7.382, 5.558, 19.603], [8.871, 7.088, 19.925], [2.356, 7.342, 19.561], [2.685, 3.539, 18.257], [7.33, 5.796, 17.64], [2.231, 3.043, 23.856], [5.89, 10.087, 20.173], [3.984, 3.369, 22.038], [0.343, 5.229, 17.954], [2.203, 4.81, 20.094], [4.02, 6.14, 19.719], [5.609, 4.901, 20.24], [9.232, 0.604, 23.793], [3.984, 8.618, 22.04], [0.483, 0.637, 21.841], [8.092, 8.884, 18.092], [5.549, 4.163, 16.137], [7.482, 5.897, 21.845], [9.534, 9.951, 12.676], [6.0, 9.088, 18.288], [9.234, 3.046, 23.852], [5.732, 5.856, 23.797], [3.645, 5.372, 17.938], [7.484, 1.9, 23.422], [0.506, 6.192, 19.683], [7.482, 8.618, 22.038], [2.232, 0.601, 23.791], [3.982, 1.896, 23.423], [6.576, 2.697, 17.107], [2.237, 10.097, 20.215], [4.324, 2.365, 17.904], [7.423, 3.452, 18.926], [4.179, 6.359, 14.981], [10.439, 0.971, 13.352], [3.465, 0.733, 15.32], [4.142, 2.724, 15.331], [3.296, 8.602, 13.84], [5.565, 10.021, 14.365], [6.849, 0.797, 18.052], [0.314, 0.251, 15.187], [3.197, 6.207, 12.542], [8.383, 0.141, 11.208], [1.908, 5.958, 15.954], [8.582, 2.767, 16.694], [9.324, 9.804, 20.188], [9.317, 2.172, 12.328], [2.079, 8.501, 16.436], [9.214, 0.362, 16.982], [5.986, 6.237, 16.215], [9.434, 4.515, 11.733], [5.574, 2.176, 20.318]]}, "structure_after_r2SCAN": {"cell_angstrom": [10.5, 10.5, 29.0], "elements": "O O O O O O Si O O O O Si O Si O O O O O O Si Si O O O Si O O Si Si O O Si O O O Si Si O O O Si O Si O Si O O O O O Si Si Si O O Si Si O Si O Si O Si O O O Si O O O Si O Hf Hf O O Hf O Hf Hf O O Hf O O Hf O O O O O Hf Hf Hf O O O O O O Hf O Hf O O O Hf O Hf O Hf Hf Hf O O Hf O O O O O O Hf O O O O O O O O Hf O O O Hf Hf O O Hf Hf O O O O Zr O Zr O Sr O O O Zr Sr O O O O Sr Zr Sr O", "tags": "01110010100100101010101110010100001011001011010001100111001001001101110112221122112222222111111122212222122211122111112121111222112112212122211111111111111111111111", "positions_angstrom": [[5.513, 0.102, 5.456], [9.59, 0.732, 9.719], [8.228, 8.85, 10.331], [6.446, 6.915, 9.998], [1.048, 9.253, 6.22], [4.401, 6.578, 8.345], [4.344, 3.296, 9.541], [0.268, 1.223, 5.415], [6.448, 4.938, 12.567], [9.171, 1.807, 7.402], [7.974, 6.078, 5.287], [5.343, 3.822, 12.158], [6.774, 4.021, 6.266], [9.333, 6.546, 8.029], [4.272, 0.565, 12.125], [2.059, 8.61, 8.534], [8.042, 6.783, 12.036], [5.366, 3.629, 8.347], [9.114, 6.458, 9.66], [2.837, 3.448, 8.907], [5.193, 7.621, 9.266], [8.251, 4.642, 6.066], [4.539, 4.314, 10.807], [0.604, 5.875, 12.96], [4.397, 3.391, 13.379], [6.03, 10.327, 8.471], [4.247, 4.987, 6.303], [6.421, 0.383, 9.932], [10.263, 1.562, 8.554], [2.495, 8.561, 10.088], [8.074, 7.434, 7.474], [4.642, 2.486, 6.048], [9.298, 1.867, 5.781], [9.106, 3.44, 5.344], [1.924, 0.461, 12.939], [2.879, 0.58, 5.956], [6.794, 6.44, 13.076], [1.708, 6.092, 11.83], [4.71, 0.629, 7.93], [7.489, 8.835, 5.36], [6.274, 2.587, 11.652], [4.408, 0.924, 6.34], [1.62, 7.433, 10.869], [2.755, 0.774, 11.556], [7.22, 0.104, 7.417], [4.058, 7.215, 13.476], [5.75, 8.758, 8.233], [9.016, 5.047, 7.455], [2.831, 7.26, 6.399], [1.989, 2.18, 11.13], [2.293, 10.084, 10.571], [1.318, 0.357, 6.336], [1.547, 7.996, 7.126], [1.655, 3.349, 10.019], [5.551, 7.478, 12.818], [1.442, 4.763, 10.818], [7.268, 7.373, 6.041], [4.265, 6.544, 6.723], [2.857, 3.836, 16.09], [5.257, 3.793, 6.734], [1.049, 0.831, 7.873], [9.529, 8.687, 19.06], [5.643, 7.14, 6.08], [7.098, 10.354, 5.805], [4.444, 1.812, 10.164], [4.094, 8.248, 10.274], [0.276, 7.023, 7.409], [5.601, 1.116, 11.274], [6.691, 0.261, 12.276], [0.268, 2.985, 9.261], [8.124, 0.929, 5.143], [7.947, 7.319, 10.485], [2.936, 2.375, 19.722], [0.864, 2.116, 23.246], [0.865, 7.371, 23.244], [6.117, 3.27, 23.667], [1.195, 2.917, 18.099], [9.903, 3.769, 18.125], [9.619, 8.521, 23.668], [9.616, 9.956, 22.14], [1.178, 1.365, 19.572], [6.221, 1.688, 15.421], [2.61, 8.519, 23.67], [7.864, 7.373, 23.249], [7.864, 0.867, 21.659], [4.364, 0.867, 21.657], [2.615, 4.706, 22.147], [6.115, 8.521, 23.676], [9.615, 6.079, 23.617], [9.727, 4.87, 19.919], [7.2, 6.463, 14.602], [6.025, 7.577, 19.153], [2.317, 9.973, 14.864], [2.489, 9.224, 18.231], [7.66, 1.637, 19.762], [0.536, 8.29, 18.534], [7.868, 3.593, 21.852], [4.365, 6.118, 21.662], [0.868, 6.11, 21.664], [4.412, 10.045, 18.106], [0.866, 3.584, 21.855], [4.364, 7.369, 23.248], [6.112, 0.829, 23.614], [2.614, 9.954, 22.139], [9.714, 2.031, 19.299], [0.865, 8.834, 21.846], [2.618, 6.077, 23.618], [6.116, 4.71, 22.143], [5.975, 8.402, 16.376], [4.528, 1.149, 19.508], [1.258, 0.278, 17.92], [6.114, 9.958, 22.144], [9.619, 4.708, 22.146], [7.744, 5.73, 19.422], [9.241, 7.254, 19.74], [2.742, 7.546, 19.357], [3.085, 3.79, 18.125], [7.518, 5.953, 17.489], [2.613, 3.266, 23.675], [6.255, 10.309, 20.0], [4.365, 3.592, 21.858], [0.657, 5.471, 17.752], [2.607, 5.051, 19.868], [4.432, 6.397, 19.585], [5.982, 5.097, 20.074], [9.614, 0.826, 23.612], [4.366, 8.841, 21.859], [0.864, 0.86, 21.66], [8.445, 9.029, 17.911], [5.862, 4.215, 15.92], [7.864, 6.12, 21.664], [9.578, 9.912, 12.601], [6.368, 9.272, 18.141], [9.615, 3.269, 23.672], [6.113, 6.079, 23.617], [4.278, 5.599, 17.753], [7.865, 2.123, 23.242], [0.873, 6.414, 19.492], [7.864, 8.841, 21.858], [2.614, 0.824, 23.611], [4.364, 2.119, 23.243], [6.987, 2.845, 16.871], [2.619, 10.317, 20.039], [4.621, 2.515, 17.695], [7.805, 3.617, 18.724], [4.251, 6.471, 14.889], [10.498, 0.942, 13.238], [3.635, 0.804, 15.221], [4.391, 2.763, 15.315], [3.368, 8.666, 13.678], [5.697, 10.034, 14.372], [7.231, 0.972, 17.883], [0.437, 0.261, 15.06], [3.185, 6.22, 12.519], [8.39, 0.143, 11.188], [1.883, 6.049, 15.58], [8.978, 2.946, 16.482], [9.633, 9.999, 20.005], [9.299, 2.123, 12.275], [2.317, 8.603, 16.297], [9.58, 0.527, 16.957], [5.949, 6.304, 16.263], [9.36, 4.503, 11.816], [5.935, 2.391, 20.103]]}, "run_times": ["melt and quench of 2 cells with the learned potential PET-MAD, 64 runs (164 atoms): 3,184 to 4,962 s each on 4 vCPUs (AMD EPYC, Intel Xeon).", "r²SCAN relaxation, 128 runs (164 atoms): 120 to 1,260 s each on 16 vCPUs (AMD EPYC, Intel Xeon).", "HSE06 single point, 4 runs (164 atoms): 461 to 1,024 s each on 16 vCPUs (AMD EPYC, Intel Xeon)."]}